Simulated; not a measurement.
{"formula": "CaAgO2", "space_group": "Cmmm", "property": "band gap", "method": {"name": "HSE06, without phonons or spin–orbit coupling", "program": "dft", "known_error": "In our tests HSE06 closed several narrow gaps, of up to 0.3 eV, and an optical one of 0.75 eV. A zero can also be false where the real crystal has a lower symmetry."}, "notes": ["The calculation keeps the crystal's symmetry, so it could miss a gap that needs orbitals or charges to order, or atoms to pair."], "caution": "The crystal's structure or ground state is in some doubt; see the notes after the results.", "values": {"band_gap_eV": 0.0}, "structure": {"cell": {"a": 6.707, "b": 9.529, "c": 3.302}, "sites": [["Ag", "2a", 0, 0, 0], ["Ag", "2b", 0.5, 0, 0], ["Ca", "4f", 0.25, 0.25, 0.5], ["O", "4h", 0.2082, 0, 0.5], ["O", "4i", 0, 0.2771, 0]], "relaxed_in": "r²SCAN", "starting_structure": "a calculated one from the Materials Project"}, "ground_state": {"method": "r²SCAN", "program": "dft", "energy_above_hull_meV_per_atom": 20, "band_gap_eV": 0.0, "magnetic_order": "none"}, "notes_on_the_results": {"notes": ["The remaining notes are on the crystal's structure and ground state.", "The crystal lies 20 meV per atom above another structure of this formula, one built by analogy with a form of SrAgO₂, in space group C2/m.", "By the formula's charges, there are holes on its Ag or its anions, which r²SCAN may spread too far. So the real crystal may have moments or a gap, as most other salts with such holes do in our calculations."]}, "run_times": {"this_property": ["HSE06 single point with band energies (8 atoms, 128 k-points, bands at 7 k-points): 17 s on 16 vCPUs (AMD EPYC).", "HSE06 single point (8 atoms, 128 k-points): 13 s on 16 vCPUs (AMD EPYC).", "Together these used 8.0 vCPU-minutes."]}}